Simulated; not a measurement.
{"formula": "W3Al", "space_group": "Cmmm", "property": "electric field gradients and quadrupole couplings", "method": {"name": "r²SCAN", "program": "dft", "known_error": "In our tests on 74 crystals, 83 quadrupole couplings of various elements lay typically 10% from the measured ones, and within 25% four times in five, though small ones can be far off."}, "notes": ["The gradients are for atoms at rest. Vzz is the tensor's principal value of largest size. A coupling is the size of eQVzz/h, for the isotope's tabulated quadrupole moment Q (Stone, IAEA, INDC(NDS)-0833, 2021). A site's number counts its element's sites in the structure's order.", "Spin–orbit coupling is left out, which can move the gradients at and beside W. In our tests it moved some heavy elements' by next to nothing, and Bi's in Bi₂Se₃ by over half.", "We haven't compared a gradient at W1 and W2 with measurement, so the known error doesn't cover it."], "caution": "Some of these results are doubtful; see the notes after them.", "values": {"sites": {"W1": {"Vzz_1e21_V_per_m2": -11.0, "asymmetry": 0.01}, "W2": {"Vzz_1e21_V_per_m2": 17.0, "asymmetry": 0.48}, "Al": {"Vzz_1e21_V_per_m2": -2.44, "asymmetry": 0.88, "Vzz_axis": "along c", "isotope": "27Al", "quadrupole_coupling_size_MHz": 8.63, "highest_NQR_line_MHz": 2.33}}}, "structure": {"cell": {"a": 3.194, "b": 4.468, "c": 8.738}, "sites": [["W", "2a", 0, 0, 0], ["W", "4l", 0, 0.5, 0.2532], ["Al", "2d", 0, 0, 0.5]], "relaxed_in": "r²SCAN", "starting_structure": "a calculated one from the Alexandria database"}, "ground_state": {"method": "r²SCAN", "program": "dft", "energy_above_hull_meV_per_atom": 83, "magnetic_order": "none"}, "notes_on_the_results": {"notes": ["By Löwdin's projections, Al's p orbital along the axis of Vzz holds 0.94 electrons, and the two across it 0.72 each on average. These counts move charge from anions to cations, so they compare only between sites with like neighbours, and to about 0.03 electron. In our tests such counts followed large changes of a gradient, but not always those of about 10%.", "At W1 and W2, a coarser mesh of k-points may change the gradient by up to a quarter, or by 0.04 × 10²¹ V/m² where it is small.", "Where the asymmetry is near 1, Vzz's sign and axis say little.", "The remaining notes are on the crystal's structure and ground state.", "The crystal lies 83 meV per atom above another structure of this formula, one built by analogy with a form of Mo₃Al, in space group Pm-3n."]}, "run_times": {"this_property": ["r²SCAN single point with electric field gradients, 2 runs (4 atoms): 11 s (6,480 k-points) and 21 s (17,640 k-points) on 16 vCPUs (Intel Xeon).", "r²SCAN single point (4 atoms, 3,456 k-points): 25 s on 4 vCPUs (Intel Xeon).", "Together these used 10 vCPU-minutes."]}}